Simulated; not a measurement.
{"series": "Capture at the levels of F_C–Ge_Si in 4H-SiC", "what_changes": "the charge", "about": "These values are gathered from the members' own records, and the series may have further members that aren't given here. A pair of members is compared in the methods that have both. The methods disagree on it if two put it in opposite orders, each by more than any stated margin, and it's otherwise too close to tell if one is within that margin. Signs are counted likewise. A percentage is null where the mean size is within the margin. Agreement between methods doesn't show that they're right.", "quantities": [{"quantity": "the level above the valence band, in eV", "methods_and_checks": ["DFT, in supercells of 120 to 224 sites, with the screened hybrid HSE06, r²SCAN with 1/ε∞ of exact exchange (DD-r²SCAN), the middle-range hybrid HISS and plain r²SCAN. Each has its own band edges and its own curves, along the line between the two charges' minima. A small v is a vacancy. HSE06's levels passed their lab check, missing 55 measured ones, mostly in Si, Ge and GaN, by 0.13 eV on average (10% of the gap), while HISS's and r²SCAN's failed it. HSE06's differences within a host missed by 0.14 eV, nearly their own mean size, its only three in oxides were about 0.4 eV too shallow, and no gate oxide or silicon nitride was checked."], "members": [{"member": "(+3/+2)", "note": "It lies on the hexagonal site of Si and the quasi-cubic site of C. +2 is never the stable charge. Its own record has further notes.", "HSE06": 1.05, "DD-r²SCAN": 1.15, "HISS": 1.42, "r²SCAN": 0.6}, {"member": "(+2/+1)", "note": "It lies on the hexagonal site of Si and the quasi-cubic site of C. +2 is never the stable charge. Its own record has further notes.", "HSE06": 0.83, "DD-r²SCAN": 0.96, "HISS": 1.15, "r²SCAN": 0.46}, {"member": "(+1/0)", "note": "It lies on the hexagonal site of Si and the quasi-cubic site of C. Its own record has further notes.", "HSE06": 2.87, "DD-r²SCAN": 2.98, "HISS": 3.27, "r²SCAN": 2.41}], "agreement": {"margin": 0.03, "all methods": {"on_each_member's_sign": {"disagree": 0}, "on_each_pair's_order": {"disagree": 0}}, "DD-r²SCAN against HSE06": {"on_each_member's_sign": {"disagree": 0}, "on_each_pair's_order": {"disagree": 0}, "mean_difference": 0.113, "mean_absolute_difference_as_percent_of_the_mean_size": 7.2, "mean_absolute_difference_in_changes_between_members_as_percent_of_their_mean_size": 1.5}, "HISS against HSE06": {"on_each_member's_sign": {"disagree": 0}, "on_each_pair's_order": {"disagree": 0}, "mean_difference": 0.363, "mean_absolute_difference_as_percent_of_the_mean_size": 22.9, "mean_absolute_difference_in_changes_between_members_as_percent_of_their_mean_size": 3.9}, "r²SCAN against HSE06": {"on_each_member's_sign": {"disagree": 0}, "on_each_pair's_order": {"disagree": 0}, "mean_difference": -0.427, "mean_absolute_difference_as_percent_of_the_mean_size": 26.9, "mean_absolute_difference_in_changes_between_members_as_percent_of_their_mean_size": 4.4}}}, {"quantity": "the mean of the two charges' relaxation energies, in eV", "methods_and_checks": ["DFT, in supercells of 120 to 224 sites, with the screened hybrid HSE06, r²SCAN with 1/ε∞ of exact exchange (DD-r²SCAN), the middle-range hybrid HISS and plain r²SCAN. Each has its own band edges and its own curves, along the line between the two charges' minima. A small v is a vacancy. These missed their lab check: 20 in HSE06, mostly in GaN, were too large by 0.17 eV on average (53% of their mean), as an offset and not a factor, though changes within a host were good to 28%."], "members": [{"member": "(+3/+2)", "note": "It lies on the hexagonal site of Si and the quasi-cubic site of C. +2 is never the stable charge. Its own record has further notes.", "HSE06": 0.57, "DD-r²SCAN": 0.66, "HISS": 0.67, "r²SCAN": 0.57}, {"member": "(+2/+1)", "note": "It lies on the hexagonal site of Si and the quasi-cubic site of C. +2 is never the stable charge. Its own record has further notes.", "HSE06": 0.88, "DD-r²SCAN": 0.88, "r²SCAN": 0.79}, {"member": "(+1/0)", "note": "It lies on the hexagonal site of Si and the quasi-cubic site of C. Its own record has further notes.", "HSE06": 0.55, "DD-r²SCAN": 0.63, "HISS": 0.66, "r²SCAN": 0.53}]}, {"quantity": "the classical barrier to capturing a hole, in eV, where the level is in the gap and the curves give one under 2.5", "methods_and_checks": ["DFT, in supercells of 120 to 224 sites, with the screened hybrid HSE06, r²SCAN with 1/ε∞ of exact exchange (DD-r²SCAN), the middle-range hybrid HISS and plain r²SCAN. Each has its own band edges and its own curves, along the line between the two charges' minima. A small v is a vacancy. These missed their lab check: half of 16 in HSE06 were 0.12 to 2.3 eV where the measured activation energy is under 0.09, so a high one doesn't show that the real capture is slow."], "members": [{"member": "(+3/+2)", "note": "It lies on the hexagonal site of Si and the quasi-cubic site of C. +2 is never the stable charge. Its own record has further notes.", "HSE06": 0.04, "DD-r²SCAN": 0.05, "r²SCAN": 0.01}, {"member": "(+2/+1)", "note": "It lies on the hexagonal site of Si and the quasi-cubic site of C. +2 is never the stable charge. Its own record has further notes.", "HSE06": 0.01, "DD-r²SCAN": 0.0, "HISS": 0.0, "r²SCAN": 0.05}, {"member": "(+1/0)", "note": "It lies on the hexagonal site of Si and the quasi-cubic site of C. Its own record has further notes. HSE06's is over 2.5."}]}]}